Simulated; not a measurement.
{"formula": "HfRhSb", "space_group": "F-43m", "property": "large polarons", "method": {"name": "r²SCAN, by Fröhlich's model and Feynman's solution of it, from the band masses, the Born charges and the vibrations at Γ", "program": "dft", "known_error": "In our tests on six simple semiconductors and halides, the electrons' coupling lay within 20% of the value that follows from measurements in five (listed by Devreese, arXiv:cond-mat/0004497) and was half of it in CuCl (whose measured phonon we took from memory), and holes, edges of d or f bands and compounds of Pb, Bi or Po weren't tested."}, "notes": ["Spin–orbit coupling is left out. Where an edge is made of the levels of Hf or Sb, other than s levels, it can change that carrier's mass severalfold, and the other values change with the mass.", "Masses are in electron masses, at the polar phonons' energy from each band edge, and α is the Fröhlich coupling. The model leaves out short-range forces, which can trap a carrier whatever its α.", "The remaining notes are on the crystal's structure and ground state.", "The gap in r²SCAN is typically 20 to 30% too narrow, by our tests."], "caution": "Some of these results are doubtful; see the notes after them.", "structure": {"cell": {"a": 6.265}, "sites": [["Hf", "4a", 0, 0, 0], ["Rh", "4c", 0.25, 0.25, 0.25], ["Sb", "4b", 0.5, 0.5, 0.5]], "relaxed_in": "r²SCAN", "starting_structure": "a calculated one from the Open Quantum Materials Database"}, "values": {"electron_frohlich_coupling": 0.54, "electron_polaron_binding_meV": 16, "electron_polaron_mass_m_e": 1.6, "hole_frohlich_coupling": 0.328, "hole_polaron_binding_meV": 9.5, "hole_polaron_mass_m_e": 0.55, "mean_longitudinal_polar_phonon_meV": 29}, "ground_state": {"method": "r²SCAN", "program": "dft", "energy_above_hull_meV_per_atom": 0, "magnetic_order": "none"}, "notes_on_the_results": {"notes": ["ε∞ is 14.57 and ε₀ is 20.6, and 1/ε∞ − 1/ε₀, as a mean over directions, is 0.0201. The longitudinal polar modes that screen most lie at about 29 meV.", "Electrons, at X: the conductivity mass is 1.4, and α uses ⟨√m⟩² = 1.5. Summed over the polar modes, α is 0.54, and with a mean phonon of 29 meV the length √(ħ/2mω) is 9.3 Å. The polaron is bound by 15.7 meV, and its mass is 1.6. With the band's anisotropy, the coupling is taken to add to the polaron's mass as α = 0.60 would in a round band. By direction and band, the masses run from about 1.0 to 4.0 or more, so one mass stands for them only roughly.", "Holes, at Γ: the conductivity mass is 0.51, and α uses ⟨√m⟩² = 0.56, over 3 bands. Summed over the polar modes, α is 0.33, and with a mean phonon of 29 meV the length √(ħ/2mω) is 15.3 Å. The polaron is bound by 9.5 meV, and its mass is 0.55. With the band's anisotropy, the coupling is taken to add to the polaron's mass as α = 0.37 would in a round band. By direction and band, the masses run from about 0.15 to 2.7 or more, so one mass stands for them only roughly.", "With so narrow a calculated gap, ε∞ and a light band's mass can be far off, and the polarons' values with them.", "The remaining notes are on the crystal's structure and ground state.", "Learned potentials relaxed some other structures of this formula and put them higher, and DFT didn't calculate them, so one may still be lower."]}, "run_times": {"this_property": ["r²SCAN DFPT Γ-point phonons, permittivity and Born charges with their ground state (3 atoms, 6×6×6 k-mesh, further k-points of its own for the field's response): 11 s on 4 vCPUs (AMD EPYC).", "r²SCAN single point with band energies, 2 runs (3 atoms, 5×5×5 k-mesh): 6 s (bands at 49 k-points) and 7 s (bands at 56 k-points) on 4 vCPUs (AMD EPYC).", "Together these used 96 vCPU-seconds."]}}